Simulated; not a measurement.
{"formula": "Sc2Si3", "space_group": "Fdd2", "property": "plasma frequency and Fermi velocity", "method": {"name": "r²SCAN", "program": "The DFT code and BoltzTraP2 26.3.1", "known_error": "In our tests on 28 metals, its plasma frequencies missed the measured ones by 13% in the median and were mostly too high, most of all in the magnets Fe and FeSn, at 1.7 and 2.6 times the measured."}, "notes": ["BoltzTraP2 interpolated the bands from 4163 irreducible k-points. The sums over the Fermi surface are at 300 K, without spin–orbit coupling. The plasma frequency is Drude's, unscreened. All electrons are taken to have one mean free path λ, which isn't calculated. Correlations that make electrons heavier are left out."], "structure": {"cell": {"a": 9.038, "b": 13.715, "c": 5.326}, "sites": [["Sc", "16b", 0.0728, 0.1988, 0], ["Si", "8a", 0, 0, 0.1548], ["Si", "16b", 0.0723, 0.1203, 0.5019]], "relaxed_in": "r²SCAN", "starting_structure": "a calculated one from the Alexandria database"}, "values": {"plasma_frequency_eV": 2.94, "rms_fermi_velocity_1e5_m_per_s": 4.12, "resistivity_times_mean_free_path_1e-16_ohm_m2": 25.3, "lowest_plasma_frequency_eV": 2.45, "highest_plasma_frequency_eV": 3.23, "resistivity_times_mean_free_path_along_best_axis_1e-16_ohm_m2": 21.8, "resistivity_times_mean_free_path_along_worst_axis_1e-16_ohm_m2": 35.5}, "ground_state": {"method": "r²SCAN", "program": "dft", "energy_above_hull_meV_per_atom": 87, "magnetic_order": "none"}, "notes_on_the_results": {"notes": ["The plasma frequency is 3.23 eV along a, 3.08 along c and 2.45 along b, with a root mean square of 2.94. On their own k-mesh, these sums have 0.32 states per eV and atom at the Fermi level.", "The resistivity times λ is 21.8 × 10⁻¹⁶ Ω m² along c, 22.5 along a and 35.5 along b, with a harmonic mean of 25.3."]}, "run_times": {"this_property": ["r²SCAN single point with band energies (10 atoms, 240 k-points, bands at 88 k-points): 22 s on 4 vCPUs (AMD EPYC).", "r²SCAN single point with band energies, 9 runs (10 atoms, 240 k-points): from 16 s (bands at 254 k-points) to 84 s (bands at 2,081 k-points) on 16 vCPUs (AMD EPYC), summing to 4.8 min.", "BoltzTraP2, band interpolation and Boltzmann transport, 4 runs (10 atoms, 5 bands): from 4 s (88 irreducible k-points) to 16 s (1,584 irreducible k-points) on 4 vCPUs (AMD EPYC), summing to 30 s.", "BoltzTraP2, band interpolation and Boltzmann transport (10 atoms, 5 bands, 4,163 irreducible k-points): 61 s on 32 vCPUs (AMD EPYC).", "Together these used 1.9 vCPU-hours."]}}